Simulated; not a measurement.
{"formula": "ScIr2Si4", "space_group": "Pnma", "property": "Mössbauer parameters", "of": {"nucleus": "193Ir"}, "method": {"name": "r²SCAN", "program": "dft", "known_error": "These runs use's own PAW data, which differ from the ground state's."}, "notes": ["Spin–orbit coupling is left out, which can move the gradients at and beside Ir. In our tests it moved some heavy elements' by next to nothing, and Bi's in Bi₂Se₃ by over half."], "caution": "Some of these results are doubtful; see the notes after them.", "values": {"sites": {"Ir1": {"isomer_shift_mm_per_s": 0.87, "quadrupole_splitting_mm_per_s": 0.86, "Vzz_1e21_V_per_m2": 5.6, "asymmetry": 0.1, "Vzz_axis": "at 59° to its shortest bond (to Si)"}, "Ir2": {"isomer_shift_mm_per_s": 0.97, "quadrupole_splitting_mm_per_s": -0.76, "Vzz_1e21_V_per_m2": -4.84, "asymmetry": 0.3, "Vzz_axis": "along b"}}, "mean_isomer_shift_mm_per_s": 0.92}, "structure": {"cell": {"a": 16.116, "b": 3.997, "c": 6.508}, "sites": [["Sc", "4c", 0.141, 0.25, 0.004], ["Ir", "4c", 0.2145, 0.25, 0.5377], ["Ir", "4c", 0.4669, 0.25, 0.7498], ["Si", "4c", 0.065, 0.25, 0.4632], ["Si", "4c", 0.3063, 0.25, 0.2429], ["Si", "4c", 0.3187, 0.25, 0.8231], ["Si", "4c", 0.4635, 0.25, 0.3732]], "relaxed_in": "r²SCAN", "starting_structure": "a calculated one from the Alexandria database"}, "ground_state": {"method": "r²SCAN", "program": "dft", "energy_above_hull_meV_per_atom": 37, "magnetic_order": "none"}, "notes_on_the_results": {"notes": ["The parameters are for atoms at rest. Velocities are for the γ ray of 73 keV. The splitting has the sign of eQVzz, for the ground level's tabulated quadrupole moment Q of +751 mb (Stone, IAEA, INDC(NDS)-0833, 2021). A site's number counts its element's sites in the structure's order.", "At Ir1, a coarser mesh of k-points changes the quadrupole splitting by 0.15 mm/s.", "At Ir2, a coarser mesh of k-points changes the quadrupole splitting by 0.08 mm/s.", "By Löwdin's projections in the DFT code, Ir1's d orbitals hold 8.11 electrons, and dxy + dx²−y² − (dxz + dyz)/2 − dz² is 0.00, with z along the axis of Vzz; Ir2's d orbitals hold 8.10 electrons, and dxy + dx²−y² − (dxz + dyz)/2 − dz² is −0.01, with z along the axis of Vzz. These counts move charge from anions to cations, so they compare only between sites with like neighbours, and to about 0.03 electron. A positive imbalance makes Vzz more positive, but uneven p orbitals, which aren't counted, often outweigh it.", "The isomer shift is against Ir metal, from the density at the nucleus by a straight line that is fitted to the measured shifts of 7 sites. So few sites make the known error itself unsure, and five of them are complex ions, which we calculated in salts of our own choice."]}, "run_times": {"this_property": ["r²SCAN single point with electric field gradients (28 atoms, 264 k-points): 84 s on 4 vCPUs (Intel Xeon).", "r²SCAN single point with electric field gradients on a coarser k-mesh as a check (28 atoms, 120 k-points): 95 s on 4 vCPUs (Intel Xeon).", "r²SCAN single point (28 atoms, 216 k-points): 50 s on 16 vCPUs (Intel Xeon).", "Together these used 25 vCPU-minutes."]}}